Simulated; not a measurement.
{"formula": "Ca2SeS", "space_group": "P4/nmm", "property": "orbital make-up of the electronic states", "method": {"name": "r²SCAN, with Löwdin's projections of the states", "program": "our DFT code", "known_error": "In our tests on 61 crystals, our DFT code and VASP agreed within 0.05 eV on a centre and 1 point on a share nine times in ten, but another choice of orbitals often changes a share by 10 to 60% of itself, and typically moves a centre by 0.1 eV, or by 0.3 for an early metal's d and 0.7 for a metal's p."}, "notes": ["Our DFT code projects the states on free atoms' orbitals, made orthogonal by Löwdin's method, and our own script averages over energy, so counts and shares are approximate.", "A shell's centre is the mean energy of the middle 80% of its filled states, over all its element's atoms, and its marks are the means around their 10% and 90% points. Its count includes its share of the bonds, so a formally empty shell has one too.", "Energies are from the valence-band top, and states are counted down to −17 eV. A shell may have gaps between its marks, so its centre is a mean and needn't be a level. Weight in a distant band can pull a mark far out, and the centre too.", "The shares of the highest filled and the lowest empty state are means over any states that are degenerate with them. Those within 0.3 eV can differ, since a flatter band nearby can outweigh that state.", "The rest of the states lies in shells that aren't named, such as most elements' outer s, or in no orbital, as between the atoms. Most metals' empty p shells aren't projected on, so their neighbours' counts and shares take in part of that weight.", "The empty d shell of Ca is projected on for the shares, and not for the counts.", "The d shell of Ca is wide enough to take in part of the neighbours' states, so its weight in the filled states can be too high.", "These states are calculated without spin–orbit coupling, which would split Se 4p.", "The remaining notes are on the crystal's structure and ground state.", "The gap in r²SCAN is typically 20 to 30% too narrow, by our tests."], "values": {"filled_shells": {"Se 4p": {"electrons_per_atom": 5.4, "centre_eV": -1.44, "lower_mark_eV": -2.6, "upper_mark_eV": -0.7}, "S 3p": {"electrons_per_atom": 5.4, "centre_eV": -1.66, "lower_mark_eV": -2.6, "upper_mark_eV": -0.9}}, "shares_within_0.3_eV_of_the_valence_band_top_percent": {"Se 4p": 73, "S 3p": 21, "Ca 3d": 5, "the rest": 1}, "shares_within_0.3_eV_of_the_conduction_band_bottom_percent": {"Ca 3d": 92, "Se 4p": 1, "S 3p": 1, "the rest": 6}, "shares_of_the_highest_filled_state_percent": {"Se 4p": 79, "S 3p": 19, "the rest": 1}, "shares_of_the_lowest_empty_state_percent": {"Ca 3d": 94, "the rest": 6}}, "structure": {"origin_choice": 2, "cell": {"a": 4.117, "c": 11.626}, "sites": [["Ca", "2c", 0.25, 0.25, 0.1198], ["Ca", "2c", 0.25, 0.25, 0.6309], ["Se", "2c", 0.25, 0.25, 0.3731], ["S", "2c", 0.25, 0.25, 0.8774]], "relaxed_in": "r²SCAN", "starting_structure": "a calculated one from the Open Quantum Materials Database"}, "ground_state": {"method": "r²SCAN", "program": "our DFT code", "energy_above_hull_meV_per_atom": 11, "magnetic_order": "none"}, "run_times": {"this_property": ["Our DFT code, r²SCAN single point with density of states, 2 runs (8 atoms, 108 k-points, 980-point k-mesh for the density of states): 9 to 12 s each on 16 vCPUs (AMD EPYC).", "Of these, the runs added for the analysis of the shells (methods run: r²SCAN) used 3.2 vCPU-minutes.", "Of these, the runs added for the analysis of the band edges (methods run: r²SCAN) used 2.4 vCPU-minutes.", "A calculation may also rest on runs that weren't added for it."]}}